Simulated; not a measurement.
{"formula": "Ba2YScO5", "space_group": "Cmc2_1", "property": "infrared spectrum", "method": {"name": "r²SCAN, from the harmonic vibrations at Γ and the Born charges", "program": "dft", "known_error": "In our tests of r²SCAN on 200 measured infrared and Raman lines of 41 crystals, half of the frequencies were within 1.6% and nine in ten within 7%, soft ones worst, but no intensity was compared with a measurement."}, "notes": ["By symmetry, the optical modes are 9A2, seen in Raman spectra alone; and 17A1 + 8B1 + 17B2, seen in both Raman and infrared spectra.", "Only a few kinds of bond are examined in naming a mode's motion, so it may also stretch others.", "The lines are at their harmonic, transverse frequencies. Stability away from Γ wasn't calculated. Intensities are areas, averaged over directions and for a mole of the formula as it's written. A relative one has the largest as 100, and is null where symmetry forbids the line. Brackets give the direction of the field that is absorbed. Only the main shares of the kinetic energy are given.", "The remaining notes are on the crystal's structure and ground state.", "The gap in r²SCAN is typically 20 to 30% too narrow, by our tests."], "values": {"infrared_active_lines": 42, "strongest_line_cm-1": 270, "its_intensity_km_per_mol": 1062, "total_intensity_km_per_mol": 7392, "highest_polar_longitudinal_frequency_cm-1": 639, "lines": [{"frequency_cm-1": 54, "symmetry": "A2", "relative_intensity": null, "raman_active": true, "kinetic_energy": "Ba 69%, Y 17%"}, {"frequency_cm-1": 55, "symmetry": "A1 (∥ c)", "relative_intensity": 0, "raman_active": true, "kinetic_energy": "Ba 79%"}, {"frequency_cm-1": 55, "symmetry": "A2", "relative_intensity": null, "raman_active": true, "kinetic_energy": "Ba 74%"}, {"frequency_cm-1": 75, "symmetry": "B1 (∥ a)", "relative_intensity": 0, "raman_active": true, "kinetic_energy": "Ba 98%"}, {"frequency_cm-1": 78, "symmetry": "A1 (∥ c)", "relative_intensity": 2, "raman_active": true, "kinetic_energy": "Ba 36%, Y 27%, Sc 20%"}, {"frequency_cm-1": 85, "symmetry": "B1 (∥ a)", "relative_intensity": 5, "raman_active": true, "kinetic_energy": "Y 40%, Ba 39%, O 17%"}, {"frequency_cm-1": 87, "symmetry": "B2 (∥ b)", "relative_intensity": 0, "raman_active": true, "kinetic_energy": "Ba 91%"}, {"frequency_cm-1": 90, "symmetry": "A1 (∥ c)", "relative_intensity": 0, "raman_active": true, "kinetic_energy": "Ba 83%"}, {"frequency_cm-1": 91, "symmetry": "A2", "relative_intensity": null, "raman_active": true, "kinetic_energy": "Ba 51%, Y 30%"}, {"frequency_cm-1": 111, "symmetry": "B2 (∥ b)", "relative_intensity": 1, "raman_active": true, "kinetic_energy": "Ba 58%, Y 31%"}, {"frequency_cm-1": 121, "symmetry": "B2 (∥ b)", "relative_intensity": 0, "raman_active": true, "kinetic_energy": "Ba 77%, Y 15%"}, {"frequency_cm-1": 139, "symmetry": "B2 (∥ b)", "relative_intensity": 4, "raman_active": true, "kinetic_energy": "Ba 52%, Sc 19%, O 17%"}, {"frequency_cm-1": 148, "symmetry": "A1 (∥ c)", "relative_intensity": 47, "raman_active": true, "kinetic_energy": "Ba 38%, O 36%"}, {"frequency_cm-1": 154, "symmetry": "B2 (∥ b)", "relative_intensity": 2, "raman_active": true, "kinetic_energy": "Y 41%, Ba 27%, O 18%"}, {"frequency_cm-1": 169, "symmetry": "A1 (∥ c)", "relative_intensity": 0, "raman_active": true, "kinetic_energy": "Ba 67%"}, {"frequency_cm-1": 175, "symmetry": "B1 (∥ a)", "relative_intensity": 53, "raman_active": true, "kinetic_energy": "Y 38%, O 30%, Sc 30%"}, {"frequency_cm-1": 178, "symmetry": "A2", "relative_intensity": null, "raman_active": true, "kinetic_energy": "Sc 35%, Y 35%, O 30%"}, {"frequency_cm-1": 183, "symmetry": "A1 (∥ c)", "relative_intensity": 1, "raman_active": true, "kinetic_energy": "O 37%, Y 31%, Ba 20%"}, {"frequency_cm-1": 189, "symmetry": "B2 (∥ b)", "relative_intensity": 21, "raman_active": true, "kinetic_energy": "Sc 48%, O 21%, Ba 20%"}, {"frequency_cm-1": 221, "symmetry": "A1 (∥ c)", "relative_intensity": 0, "raman_active": true, "kinetic_energy": "O 76%"}, {"frequency_cm-1": 231, "symmetry": "B1 (∥ a)", "relative_intensity": 29, "raman_active": true, "kinetic_energy": "O 81%"}, {"frequency_cm-1": 236, "symmetry": "A2", "relative_intensity": null, "raman_active": true, "kinetic_energy": "O 91%"}, {"frequency_cm-1": 238, "symmetry": "A1 (∥ c)", "relative_intensity": 2, "raman_active": true, "kinetic_energy": "O 69%, Sc 27%", "motion": "stretches Sc–O"}, {"frequency_cm-1": 239, "symmetry": "B2 (∥ b)", "relative_intensity": 36, "raman_active": true, "kinetic_energy": "O 86%"}, {"frequency_cm-1": 239, "symmetry": "A2", "relative_intensity": null, "raman_active": true, "kinetic_energy": "O 90%"}, {"frequency_cm-1": 248, "symmetry": "B2 (∥ b)", "relative_intensity": 59, "raman_active": true, "kinetic_energy": "O 62%, Sc 27%"}, {"frequency_cm-1": 250, "symmetry": "B1 (∥ a)", "relative_intensity": 1, "raman_active": true, "kinetic_energy": "O 95%"}, {"frequency_cm-1": 265, "symmetry": "B1 (∥ a)", "relative_intensity": 60, "raman_active": true, "kinetic_energy": "O 90%"}, {"frequency_cm-1": 266, "symmetry": "A1 (∥ c)", "relative_intensity": 0, "raman_active": true, "kinetic_energy": "O 47%, Y 28%, Sc 20%"}, {"frequency_cm-1": 267, "symmetry": "A2", "relative_intensity": null, "raman_active": true, "kinetic_energy": "O 91%"}, {"frequency_cm-1": 270, "symmetry": "B2 (∥ b)", "relative_intensity": 100, "raman_active": true, "kinetic_energy": "O 53%, Y 35%"}, {"frequency_cm-1": 292, "symmetry": "A1 (∥ c)", "relative_intensity": 49, "raman_active": true, "kinetic_energy": "O 71%, Y 22%"}, {"frequency_cm-1": 306, "symmetry": "B2 (∥ b)", "relative_intensity": 24, "raman_active": true, "kinetic_energy": "O 87%"}, {"frequency_cm-1": 308, "symmetry": "A1 (∥ c)", "relative_intensity": 17, "raman_active": true, "kinetic_energy": "O 77%, Y 16%"}, {"frequency_cm-1": 328, "symmetry": "A2", "relative_intensity": null, "raman_active": true, "kinetic_energy": "O 92%"}, {"frequency_cm-1": 330, "symmetry": "B1 (∥ a)", "relative_intensity": 25, "raman_active": true, "kinetic_energy": "O 92%"}, {"frequency_cm-1": 349, "symmetry": "B2 (∥ b)", "relative_intensity": 3, "raman_active": true, "kinetic_energy": "O 98%"}, {"frequency_cm-1": 378, "symmetry": "B2 (∥ b)", "relative_intensity": 7, "raman_active": true, "kinetic_energy": "O 88%"}, {"frequency_cm-1": 388, "symmetry": "B2 (∥ b)", "relative_intensity": 0, "raman_active": true, "kinetic_energy": "O 91%"}, {"frequency_cm-1": 390, "symmetry": "A1 (∥ c)", "relative_intensity": 0, "raman_active": true, "kinetic_energy": "O 89%"}, {"frequency_cm-1": 412, "symmetry": "A1 (∥ c)", "relative_intensity": 0, "raman_active": true, "kinetic_energy": "O 96%"}, {"frequency_cm-1": 430, "symmetry": "A1 (∥ c)", "relative_intensity": 30, "raman_active": true, "kinetic_energy": "O 78%, Sc 21%"}, {"frequency_cm-1": 439, "symmetry": "A1 (∥ c)", "relative_intensity": 4, "raman_active": true, "kinetic_energy": "O 97%"}, {"frequency_cm-1": 464, "symmetry": "B2 (∥ b)", "relative_intensity": 2, "raman_active": true, "kinetic_energy": "O 89%"}, {"frequency_cm-1": 484, "symmetry": "B2 (∥ b)", "relative_intensity": 0, "raman_active": true, "kinetic_energy": "O 91%"}, {"frequency_cm-1": 523, "symmetry": "A1 (∥ c)", "relative_intensity": 9, "raman_active": true, "kinetic_energy": "O 89%"}, {"frequency_cm-1": 528, "symmetry": "B1 (∥ a)", "relative_intensity": 67, "raman_active": true, "kinetic_energy": "O 76%, Sc 24%", "motion": "stretches Sc–O"}, {"frequency_cm-1": 528, "symmetry": "A2", "relative_intensity": null, "raman_active": true, "kinetic_energy": "O 76%, Sc 24%", "motion": "stretches Sc–O"}, {"frequency_cm-1": 532, "symmetry": "B2 (∥ b)", "relative_intensity": 0, "raman_active": true, "kinetic_energy": "O 95%"}, {"frequency_cm-1": 575, "symmetry": "A1 (∥ c)", "relative_intensity": 32, "raman_active": true, "kinetic_energy": "O 81%, Sc 19%", "motion": "stretches Sc–O"}, {"frequency_cm-1": 636, "symmetry": "B2 (∥ b)", "relative_intensity": 1, "raman_active": true, "kinetic_energy": "O 70%, Sc 29%", "motion": "stretches Sc–O"}]}, "structure": {"cell": {"a": 3.592, "b": 14.091, "c": 11.772}, "sites": [["Ba", "4a", 0, 0.0973, 0], ["Ba", "4a", 0, 0.1484, 0.3824], ["Y", "4a", 0, 0.2147, 0.6642], ["Sc", "4a", 0, 0.4754, 0.23], ["O", "4a", 0, 0.0504, 0.6549], ["O", "4a", 0, 0.2772, 0.0373], ["O", "4a", 0, 0.3215, 0.2793], ["O", "4a", 0, 0.375, 0.686], ["O", "4a", 0, 0.4906, 0.8917]], "relaxed_in": "r²SCAN", "starting_structure": "a calculated one from the Alexandria database"}, "ground_state": {"method": "r²SCAN", "program": "dft", "energy_above_hull_meV_per_atom": 56, "magnetic_order": "none"}, "notes_on_the_results": {"notes": ["The Born charges, as means over directions and each element's atoms, are 2.68 for Ba, 3.75 for Y, 3.39 for Sc and −2.50 for O. A line's dipole needn't follow from the mean Born charges, since their principal values run from −3.35 to −1.78 for O."]}, "run_times": {"this_property": ["r²SCAN DFPT Γ-point phonons, permittivity and Born charges with their ground state (18 atoms, 40 k-points, further k-points of its own for the field's response): 46 s on 16 vCPUs (AMD EPYC)."]}}